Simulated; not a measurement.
{"formula": "Zr2Co3Si5", "space_group": "Ibam", "property": "Bader charges", "method": {"name": "r²SCAN, with Bader's analysis of the density", "program": "our DFT code", "known_error": "In our tests on over 100 crystals, our DFT code's and VASP's mean charges of an element differed by 0.01 e in the median, and by about 0.3 e at most, in perchlorates, where our DFT code's match a calculation with all the electrons."}, "notes": ["Sites are numbered by element in the order of the structure's list, and are given only where an element's atoms differ by 0.05 e or more.", "A Bader charge is not an oxidation state: in a salt it's usually smaller, and in an alloy it also counts how the atoms share the space.", "Our own script averages the atoms' charges, and gives any maximum of the density on a bond between two like atoms of a non-metal or metalloid to those atoms.", "Electrons between the atoms, as in an electride, count as an atom's unless the density has a maximum there.", "The remaining notes are on the crystal's structure and ground state.", "r²SCAN can give a metal moments that are too large, or that the real one lacks, and can choose the wrong order."], "caution": "The crystal's structure or ground state is in some doubt; see the notes after the results.", "structure": {"cell": {"a": 9.332, "b": 10.652, "c": 5.463}, "sites": [["Zr", "8j", 0.2301, 0.3642, 0], ["Co", "4a", 0, 0, 0.25], ["Co", "8j", 0.112, 0.6376, 0], ["Si", "4b", 0.5, 0, 0.25], ["Si", "8g", 0, 0.2293, 0.25], ["Si", "8j", 0.16, 0.1002, 0]], "relaxed_in": "r²SCAN", "starting_structure": "a calculated one from the Alexandria database"}, "values": {"mean_charges_e": {"Zr": 1.66, "Co": -1.09, "Si": -0.01}, "charges_of_unlike_sites_e": {"Co1": -0.58, "Co2": -1.34, "Si1": 0.27, "Si2": 0.03, "Si3": -0.2}, "mean_basin_volumes_Å3": {"Zr": 13.4, "Co": 13.9, "Si": 13.4}}, "ground_state": {"method": "r²SCAN", "program": "our DFT code", "energy_above_hull_meV_per_atom": 0, "magnetic_order": "antiferromagnetic", "kind_of_order_is_decided_in_this_method": false}, "notes_on_the_results": {"notes": ["The remaining notes are on the crystal's structure and ground state.", "The magnetic order is undecided, since the lowest states are too close to rank with confidence."]}, "run_times": {"this_property": ["Our DFT code, r²SCAN single point with Bader charges (40 atoms, 180 k-points, spin-polarised): 2.2 min on 16 vCPUs (AMD EPYC)."]}}